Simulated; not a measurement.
{"formula": "SrTi(AsO4)2", "space_group": "C2/m", "property": "elastic stiffness", "method": {"name": "r²SCAN, from the stresses under strains of about 1% with the atoms relaxed, at 0 K", "program": "dft", "known_error": "In our tests of r²SCAN on semiconductors and insulators without moments, the bulk modulus was typically 6% from the measured one (167 crystals), and the shear modulus 4%, mostly too high (57)."}, "notes": ["The constants are the independent ones, in Voigt's notation, with x along a and y in the plane of a and b.", "The first three moduli are a polycrystal's, as Hill's means of Reuss's and Voigt's bounds, and they give the sound speeds and the Debye temperature. The hydrostatic bulk modulus is a single crystal's, in the limit of zero pressure. The minimum conductivity is Cahill's estimate of what vibrations alone would carry in the same solid fully disordered, at high temperature, and isn't the crystal's.", "An elastically stable crystal can still have unstable vibrations.", "The remaining notes are on the crystal's structure and ground state.", "The gap in r²SCAN is typically 20 to 30% too narrow, by our tests."], "structure": {"cell": {"a": 8.223, "b": 5.46, "c": 7.42, "beta": 93.28}, "sites": [["Sr", "2a", 0, 0, 0], ["Ti", "2c", 0, 0, 0.5], ["As", "4i", 0.3685, 0, 0.7166], ["O", "4i", 0.2293, 0, 0.5412], ["O", "4i", 0.3012, 0, 0.9222], ["O", "8j", 0.0136, 0.2463, 0.3058]], "relaxed_in": "r²SCAN", "starting_structure": "a calculated one, made by putting other elements into a structure from the Materials Project or the Crystallography Open Database and relaxing it with the learned potential PET-OMat"}, "values": {"bulk_modulus_GPa": 63.6, "shear_modulus_GPa": 44.5, "young_modulus_GPa": 108, "poisson_ratio": 0.22, "elastically_stable": true, "elastic_constants_GPa": {"C11": 92.0, "C12": 49.9, "C13": 24.5, "C22": 207, "C23": 50.6, "C33": 108, "C44": 56.0, "C55": 42.2, "C66": 44.7, "C15": -20.5, "C25": -19.1, "C35": -12.2, "C46": -15.5}, "density_g_per_cm3": 4.13, "hydrostatic_bulk_modulus_GPa": 54.2, "bulk_modulus_bounds_GPa": [54.2, 73.1], "shear_modulus_bounds_GPa": [41.6, 47.4], "universal_anisotropy_index": 1.0, "bulk_over_shear_modulus": 1.43, "young_moduli_along_x_y_z_GPa": [72.8, 166, 93.4], "linear_compressibilities_along_x_y_z_per_TPa": [9.88, 1.38, 7.2], "longitudinal_sound_speed_km_per_s": 5.46, "transverse_sound_speed_km_per_s": 3.28, "mean_sound_speed_km_per_s": 3.63, "debye_temperature_K": 450, "minimum_lattice_thermal_conductivity_W_per_m_K": 1.2}, "ground_state": {"method": "r²SCAN", "program": "dft", "energy_above_hull_meV_per_atom": 14, "magnetic_order": "none"}, "run_times": {"this_property": ["r²SCAN relaxation in a fixed cell for the elastic constants, 9 runs (12 atoms, 120 k-points): from 7 s (2 steps) to 23 s (7 steps) on 16 vCPUs (AMD EPYC), summing to 2.0 min."]}}